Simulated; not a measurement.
{"formula": "ZnPdF4", "space_group": "C2/c", "property": "altermagnetism and spin splitting", "method": {"name": "r²SCAN", "program": "dft", "known_error": "Its classing of a given order agreed with a second analysis for all 137 antiferromagnets in our tests, so it is as sure as the calculated order and structure."}, "notes": ["These values belong to the calculated collinear order, which may well not be the real one, and another order would have others.", "The remaining notes are on the crystal's structure and ground state.", "r²SCAN can choose the wrong magnetic order, or give one to a crystal that really has none."], "caution": "The crystal's structure or ground state is in some doubt; see the notes after the results.", "structure": {"cell": {"a": 7.239, "b": 11.206, "c": 5.056, "beta": 133.74}, "sites": [["Zn", "4e", 0, 0.0808, 0.25], ["Pd", "4e", 0, 0.6654, 0.25], ["F", "8f", 0.1734, 0.1988, 0.1823], ["F", "8f", 0.2367, 0.0431, 0.7838]], "relaxed_in": "r²SCAN", "starting_structure": "a calculated one from the Alexandria database"}, "values": {"is_altermagnet": false, "largest_spin_moment_within_a_sphere_μB": 1.43}, "ground_state": {"method": "r²SCAN", "program": "dft", "energy_above_hull_meV_per_atom": 65, "magnetic_order": "antiferromagnetic"}, "notes_on_the_results": {"notes": ["In the calculated order, spins are parallel out to 3.23 Å, and opposed in all of the Pd–Pd pairs at 4.49 Å and in none at 5.06 Å. The real crystal's pattern can be another.", "It isn't an altermagnet, since a translation takes one spin's atoms to the other's, which makes the two spins' bands the same at every k-point. None of the orders that were searched is one.", "The remaining notes are on the crystal's structure and ground state.", "Without a U, the gap in r²SCAN of a compound with moments on an open d shell can be several times too narrow."]}}